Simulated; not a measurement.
{"formula": "LaNb(PO4)2(SO4)", "space_group": "Cc", "property": "elastic stiffness", "method": {"name": "r²SCAN, from the stresses under strains of about 1% with the atoms relaxed, at 0 K", "program": "dft", "known_error": "In our tests of r²SCAN on semiconductors and insulators without moments, the bulk modulus was typically 6% from the measured one (167 crystals), and the shear modulus 4%, mostly too high (57)."}, "notes": ["The constants are the independent ones, in Voigt's notation, with x along a and y in the plane of a and b.", "The first three moduli are a polycrystal's, as Hill's means of Reuss's and Voigt's bounds, and they give the sound speeds and the Debye temperature. The hydrostatic bulk modulus is a single crystal's, in the limit of zero pressure. The minimum conductivity is Cahill's estimate of what vibrations alone would carry in the same solid fully disordered, at high temperature, and isn't the crystal's.", "An elastically stable crystal can still have unstable vibrations.", "The remaining notes are on the crystal's structure and ground state.", "The gap in r²SCAN is typically 20 to 30% too narrow, by our tests."], "caution": "Some of these results are doubtful; see the notes after them.", "values": {"bulk_modulus_GPa": 62.2, "shear_modulus_GPa": 25.5, "young_modulus_GPa": 67.2, "poisson_ratio": 0.32, "elastically_stable": true, "elastic_constants_GPa": {"C11": 105, "C12": 34.0, "C13": 59.6, "C22": 90.5, "C23": 54.7, "C33": 70.3, "C44": 46.9, "C55": 46.8, "C66": 29.8, "C15": 14.5, "C25": -14.7, "C35": -1.9, "C46": -18.2}, "density_g_per_cm3": 3.19, "hydrostatic_bulk_modulus_GPa": 61.9, "bulk_modulus_bounds_GPa": [61.9, 62.5], "shear_modulus_bounds_GPa": [18.4, 32.5], "universal_anisotropy_index": 3.8, "bulk_over_shear_modulus": 2.44, "young_moduli_along_x_y_z_GPa": [47.2, 42.9, 20.6], "linear_compressibilities_along_x_y_z_per_TPa": [3.88, 5.88, 6.38], "longitudinal_sound_speed_km_per_s": 5.49, "transverse_sound_speed_km_per_s": 2.82, "mean_sound_speed_km_per_s": 3.16, "debye_temperature_K": 375, "minimum_lattice_thermal_conductivity_W_per_m_K": 0.98}, "structure": {"cell": {"a": 15.672, "b": 9.022, "c": 9.307, "beta": 124.98}, "sites": [["La", "4a", -0.006, 0.2481, -0.0089], ["Nb", "4a", 0.2193, 0.2609, 0.6654], ["P", "4a", 0.1425, 0.4775, 0.8586], ["P", "4a", 0.4691, 0.345, 0.855], ["S", "4a", 0.2398, 0.0687, 0.3648], ["O", "4a", 0.0633, 0.4369, 0.2004], ["O", "4a", 0.0672, 0.2406, 0.5092], ["O", "4a", 0.1005, 0.3615, 0.9171], ["O", "4a", 0.1699, 0.1606, 0.2137], ["O", "4a", 0.216, 0.4124, 0.5152], ["O", "4a", 0.2172, 0.3983, 0.8187], ["O", "4a", 0.217, 0.092, 0.8142], ["O", "4a", 0.2229, 0.0914, 0.506], ["O", "4a", 0.3478, 0.097, 0.431], ["O", "4a", 0.3704, 0.2532, 0.8091], ["O", "4a", 0.4635, 0.5039, 0.4166], ["O", "4a", 0.4717, 0.3477, 0.6971]], "relaxed_in": "r²SCAN", "starting_structure": "a calculated one from the Materials Project"}, "ground_state": {"method": "r²SCAN", "program": "dft", "energy_above_hull_meV_per_atom": 62, "magnetic_order": "none"}, "notes_on_the_results": {"notes": ["The crystal is so anisotropic that its polycrystal's shear modulus, and what follows from that, is only a rough guide.", "The remaining notes are on the crystal's structure and ground state.", "The crystal's relaxation moved far from the starting structure."]}, "run_times": {"this_property": ["r²SCAN relaxation in a fixed cell for the elastic constants, 9 runs (34 atoms, 48 k-points): from 51 s (5 steps) to 5.6 min (7 steps) on 16 vCPUs, summing to 20 min."]}}